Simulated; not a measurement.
{"formula": "Sr2Cu(PO4)2", "space_group": "C2/m", "property": "Bader charges", "method": {"name": "r²SCAN, with Bader's analysis of the density", "program": "our DFT code", "known_error": "In our tests on over 100 crystals, our DFT code's and VASP's mean charges of an element differed by 0.01 e in the median, and by about 0.3 e at most, in perchlorates, where our DFT code's match a calculation with all the electrons."}, "notes": ["Sites are numbered by element in the order of the structure's list, and are given only where an element's atoms differ by 0.05 e or more.", "A Bader charge is not an oxidation state: in a salt it's usually smaller, and in an alloy it also counts how the atoms share the space.", "Our own script averages the atoms' charges, and gives any maximum of the density on a bond between two like atoms of a non-metal or metalloid to those atoms.", "The remaining notes are on the crystal's structure and ground state.", "r²SCAN can choose the wrong magnetic order, or give one to a crystal that really has none."], "caution": "The crystal's structure or ground state is in some doubt; see the notes after the results.", "values": {"mean_charges_e": {"Sr": 1.7, "Cu": 1.24, "P": 3.86, "O": -1.54}, "charges_of_unlike_sites_e": {"O1": -1.58, "O2": -1.58, "O3": -1.5}, "mean_basin_volumes_Å3": {"Sr": 17.1, "Cu": 13.4, "P": 2.8, "O": 15.8}}, "structure": {"cell": {"a": 11.536, "b": 5.081, "c": 6.579, "beta": 106.51}, "sites": [["Sr", "4i", 0.3286, 0, 0.2837], ["Cu", "2a", 0, 0, 0], ["P", "4i", 0.3576, 0, 0.7913], ["O", "4i", 0.2289, 0, 0.6401], ["O", "4i", 0.451, 0, 0.6695], ["O", "8j", 0.1301, 0.2546, 0.0612]], "relaxed_in": "r²SCAN", "starting_structure": "a calculated one from the Materials Project"}, "ground_state": {"method": "r²SCAN", "program": "our DFT code", "energy_above_hull_meV_per_atom": 0, "magnetic_order": "antiferromagnetic"}, "notes_on_the_results": {"notes": ["The basins leave out 3% of the cell, where the density is under 0.001 electrons per bohr³.", "The remaining notes are on the crystal's structure and ground state.", "Without a U, the gap in r²SCAN of a compound with moments on an open d shell can be several times too narrow."]}, "run_times": {"this_property": ["Our DFT code, r²SCAN single point with Bader charges (26 atoms, 120 k-points, spin-polarised): 31 s on 16 vCPUs (AMD EPYC)."]}}